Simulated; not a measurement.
{"material": "amorphous SiO₂/largely crystalline HfO₂ with an oxide layer of 75% Pa and 25% Nb", "family": "dipole layers between amorphous silica and largely crystalline hafnia", "design": {"dopant": "Nb", "codopant": "Pa", "share": 75}, "added_cations_1e14_per_cm2": {"Nb": 1.81, "Pa": 5.44}, "method": "Learned potentials made this structure. NEP89 quenched the two films, and PET-MAD relaxed them, and then, with every mass set to 25 u, melted the middle of the stack at 5000 K, held it at 3200 K for 4.5 ps, cooled it to 1400 K in 9 ps and then to 100 K, and relaxed it. r²SCAN at 500 eV (PAW, Γ point, dipole correction) then relaxed it for up to 12 steps, towards 0.12 eV/Å. Atoms tagged 0 stayed where the potentials put them, and those tagged 2 moved as one body. The undoped stacks' and crystalline oxides' values were calculated beforehand in the DFT code, with the same PAW files. A threshold shift is the vacuum step of a blank, which is the same stack with a layer of HfO₂, less this stack's.", "check_against_measurements": "This method missed its check: for six elements, differences between mean shifts were 0.32 V off, where 0.25 was allowed and predicting no change gives 0.44. That supports a large change's direction, and not its size. The other quantities are unchecked. No measured shift was compared for Nb. No measured shift was compared for Pa.", "limits": "There is no silicon channel, gate metal or fixed charge, and the layer was put at the interface by hand. The potentials have no explicit long-range electrostatics. PET-MAD's energies favour large dipoles more than r²SCAN's do, so it probably exaggerates differences between layers. The slab's free faces can set its gap. The melt's height is fixed by an assumed volume for each oxide, which the added thickness mostly repeats.", "note": "This is one small glass. Its step scatters from glass to glass by 0.6 to 1.2 V, depending on the layer, so only the mean of many is a prediction. A state's shares are as the DFT code divides it among the atoms, and another division would give other shares.", "zero_of_the_shifts": "The blank only adds HfO₂ to HfO₂, which should shift nothing, yet its vacuum step lies 0.26 ± 0.05 V from that of the stack with no layer, for an unknown cause. So the zero of these shifts is unsure by about that much, and those from the blank were mostly more negative than the measured ones. This layer's mean shift is negative from the blank and positive from the stack with no layer, so the calculation doesn't show which way it moves a threshold.", "threshold_shift_of_all_cells_V": {"mean": -0.155, "standard_error": 0.06, "cells": 128, "mean_from_the_stack_with_no_layer": 0.11}, "r2SCAN": {"vacuum_step_hafnia_less_silica_eV": -2.0, "slab_gap_eV": 2.761, "highest_filled_state_shares": {"Si": 0.01, "O": 0.8, "Hf": 0.0, "Pa": 0.18, "Nb": 0.01}, "lowest_empty_state_shares": {"Si": 0.0, "O": 0.14, "Hf": 0.02, "Pa": 0.84, "Nb": 0.01}, "threshold_shift_V": 0.083, "largest_force_left_eV_per_angstrom": 0.062, "dopants": {"Nb": {"effective_coordination_number": 5.36, "oxygen_bond_angstrom": 1.959, "share_of_its_oxygens_on_Si": 0.42, "share_of_its_oxygens_on_Hf": 0.42}, "Pa": {"effective_coordination_number": 5.32, "oxygen_bond_angstrom": 2.177, "share_of_its_oxygens_on_Si": 0.27, "share_of_its_oxygens_on_Hf": 0.46}}, "Si_O_Si_bridges": 43, "oxygens_on_one_Si": 10, "O_O_bonds": 0}, "structure_from_the_learned_potentials": {"cell_angstrom": [10.5, 10.5, 30.0], "elements": "Si Si O O Si O Si O O O O O Si O O O Si O O O O Si O O Si O O O O O Si O O O O O O Si O O Si O O O Si O O O O O O Si O Si O O O Si O Si Si O Si Si Si Si Si O Si O Si O O O O Hf O Hf O O Hf O O Hf Hf Hf O Hf Hf O Hf O O O O O O O O Hf Hf O O O Hf Hf O Hf O O O O O Hf O O Hf Hf O O O Hf O O O O O Hf O O O Hf Hf O O O O Hf Hf Hf O O O O O Pa O O O Pa Pa O Pa Pa O Pa O O O Nb O O O O O O O O O O O Nb", "tags": "1110110010101001010011110011100110001110111001110010000001111010000001102221222211111211211112222121222122122211211222111121112111222122112121211111111111111111111111111111", "positions_angstrom": [[9.553, 7.181, 11.678], [6.164, 3.649, 11.918], [9.52, 7.697, 10.135], [8.092, 8.083, 7.903], [0.143, 2.762, 9.271], [4.774, 4.175, 11.353], [3.524, 4.917, 7.928], [3.116, 3.634, 6.984], [10.015, 4.044, 10.119], [4.098, 6.416, 5.437], [2.211, 3.126, 11.4], [0.769, 2.7, 6.008], [7.911, 9.321, 13.356], [2.774, 8.664, 6.407], [2.64, 6.227, 7.57], [7.45, 1.364, 9.981], [5.498, 5.743, 6.069], [7.286, 3.918, 10.753], [1.29, 6.825, 5.481], [4.812, 10.078, 6.001], [5.352, 10.381, 10.676], [3.212, 4.346, 11.034], [10.285, 2.934, 14.042], [2.869, 0.75, 10.626], [6.309, 0.128, 6.195], [5.06, 5.32, 7.575], [3.327, 3.996, 16.432], [1.814, 5.825, 14.246], [3.183, 4.567, 9.436], [6.863, 2.955, 7.638], [2.055, 2.389, 6.964], [4.979, 1.856, 9.152], [8.961, 1.416, 16.137], [10.346, 6.828, 7.822], [1.585, 2.335, 8.522], [8.13, 5.674, 8.916], [1.2, 0.961, 12.726], [6.609, 0.755, 11.276], [6.093, 2.037, 12.139], [6.619, 6.899, 6.013], [1.664, 1.594, 11.311], [0.263, 1.628, 10.431], [4.901, 7.082, 17.063], [3.594, 10.123, 8.436], [2.75, 7.057, 6.176], [6.899, 8.723, 16.51], [2.68, 5.688, 11.723], [7.616, 10.43, 12.209], [6.418, 1.572, 5.436], [9.166, 7.465, 5.581], [4.305, 0.537, 16.979], [3.431, 10.082, 6.829], [10.021, 4.987, 6.07], [7.791, 7.989, 6.296], [2.642, 0.963, 6.466], [6.151, 4.342, 5.462], [6.517, 0.387, 7.78], [2.003, 6.621, 12.831], [8.721, 8.13, 12.642], [4.17, 0.514, 9.703], [8.564, 4.788, 10.3], [9.66, 3.036, 7.991], [3.134, 9.21, 13.931], [9.029, 7.041, 8.742], [10.364, 6.546, 6.211], [6.956, 3.012, 6.005], [6.589, 1.735, 8.665], [8.534, 3.008, 5.608], [9.867, 3.431, 6.416], [9.595, 2.226, 18.925], [6.07, 4.98, 14.746], [7.341, 9.453, 5.742], [5.888, 7.449, 24.558], [8.281, 9.198, 22.551], [3.081, 0.448, 24.506], [5.541, 4.057, 19.36], [5.56, 2.199, 22.747], [9.698, 0.445, 23.036], [5.888, 0.449, 24.558], [3.031, 9.2, 22.549], [8.552, 9.919, 16.784], [7.046, 0.613, 17.637], [4.184, 3.95, 20.942], [2.95, 2.126, 20.401], [0.479, 3.745, 18.667], [7.032, 9.198, 24.136], [1.394, 9.376, 18.862], [8.153, 2.334, 20.372], [4.446, 7.449, 23.032], [7.091, 6.216, 15.144], [2.741, 9.166, 20.461], [9.449, 0.536, 20.945], [1.608, 7.35, 20.367], [5.56, 5.698, 22.746], [3.03, 2.2, 22.549], [0.639, 0.446, 24.562], [3.03, 5.702, 22.549], [4.133, 5.531, 18.923], [8.329, 3.95, 24.51], [8.312, 5.575, 20.427], [1.784, 5.696, 24.136], [5.888, 3.95, 24.56], [0.309, 9.197, 22.748], [6.916, 0.719, 20.366], [7.033, 5.698, 24.137], [1.784, 2.196, 24.136], [3.861, 3.202, 13.726], [7.033, 2.198, 24.137], [0.638, 3.947, 24.564], [3.079, 3.949, 24.505], [6.664, 5.994, 19.331], [9.573, 5.404, 18.832], [8.28, 2.2, 22.552], [5.221, 7.383, 18.999], [4.007, 8.581, 15.196], [3.08, 7.449, 24.508], [9.696, 7.446, 23.037], [4.447, 3.95, 23.032], [1.662, 0.45, 20.788], [9.468, 3.931, 20.938], [2.144, 7.773, 17.019], [2.715, 5.622, 20.388], [0.308, 5.697, 22.75], [7.068, 3.059, 18.42], [1.648, 5.535, 18.484], [6.469, 8.904, 19.446], [0.308, 2.197, 22.752], [5.428, 0.322, 18.906], [4.574, 2.225, 19.089], [1.706, 1.937, 18.72], [0.64, 7.446, 24.561], [1.785, 9.195, 24.136], [9.696, 3.946, 23.037], [9.172, 9.766, 18.818], [8.33, 7.449, 24.511], [8.33, 0.447, 24.509], [4.196, 0.339, 20.812], [8.087, 9.446, 20.46], [4.448, 0.45, 23.034], [0.272, 0.557, 19.282], [5.559, 9.2, 22.746], [6.921, 3.924, 20.805], [8.28, 5.701, 22.552], [3.991, 9.204, 18.793], [8.837, 9.878, 14.587], [0.212, 7.285, 18.323], [2.885, 7.999, 12.89], [0.517, 7.024, 12.302], [6.49, 8.727, 13.868], [2.506, 9.893, 16.836], [0.302, 0.963, 14.661], [3.843, 0.106, 13.615], [10.168, 4.698, 15.132], [2.96, 5.835, 16.323], [2.148, 1.416, 15.629], [4.284, 1.905, 14.982], [4.721, 5.929, 14.721], [1.704, 3.855, 20.399], [6.556, 4.374, 13.312], [7.367, 2.41, 16.53], [4.176, 7.44, 20.823], [9.373, 8.018, 17.073], [9.026, 7.509, 20.718], [0.333, 6.153, 16.323], [0.556, 3.603, 16.701], [5.912, 3.814, 15.871], [1.689, 9.503, 14.705], [0.316, 10.42, 16.813], [8.441, 3.936, 15.98], [6.412, 1.448, 15.224], [8.826, 5.732, 11.607], [5.873, 7.732, 15.386]]}, "structure_after_r2SCAN": {"cell_angstrom": [10.5, 10.5, 30.0], "elements": "Si Si O O Si O Si O O O O O Si O O O Si O O O O Si O O Si O O O O O Si O O O O O O Si O O Si O O O Si O O O O O O Si O Si O O O Si O Si Si O Si Si Si Si Si O Si O Si O O O O Hf O Hf O O Hf O O Hf Hf Hf O Hf Hf O Hf O O O O O O O O Hf Hf O O O Hf Hf O Hf O O O O O Hf O O Hf Hf O O O Hf O O O O O Hf O O O Hf Hf O O O O Hf Hf Hf O O O O O Pa O O O Pa Pa O Pa Pa O Pa O O O Nb O O O O O O O O O O O Nb", "tags": "1110110010101001010011110011100110001110111001110010000001111010000001102221222211111211211112222121222122122211211222111121112111222122112121211111111111111111111111111111", "positions_angstrom": [[9.61, 7.161, 11.641], [6.214, 3.61, 11.887], [9.544, 7.709, 10.121], [8.092, 8.083, 7.903], [0.157, 2.784, 9.257], [4.842, 4.136, 11.284], [3.524, 4.917, 7.928], [3.116, 3.634, 6.984], [10.066, 4.087, 10.097], [4.098, 6.416, 5.437], [2.243, 3.141, 11.402], [0.769, 2.7, 6.008], [7.94, 9.298, 13.254], [2.774, 8.664, 6.407], [2.64, 6.227, 7.57], [7.474, 1.362, 9.954], [5.498, 5.743, 6.069], [7.359, 3.88, 10.753], [1.29, 6.825, 5.481], [4.812, 10.078, 6.001], [5.365, 10.361, 10.655], [3.274, 4.336, 11.025], [10.387, 3.002, 13.955], [2.881, 0.76, 10.62], [6.309, 0.128, 6.195], [5.06, 5.32, 7.575], [3.393, 3.963, 16.392], [1.918, 5.942, 14.227], [3.184, 4.569, 9.436], [6.863, 2.955, 7.638], [2.055, 2.389, 6.964], [4.984, 1.855, 9.158], [8.979, 1.455, 15.973], [10.346, 6.828, 7.822], [1.585, 2.335, 8.522], [8.13, 5.674, 8.916], [1.196, 0.958, 12.689], [6.633, 0.735, 11.228], [6.149, 2.004, 12.122], [6.619, 6.899, 6.013], [1.679, 1.617, 11.287], [0.269, 1.661, 10.428], [4.872, 7.112, 16.909], [3.594, 10.123, 8.436], [2.75, 7.057, 6.176], [6.817, 8.806, 16.369], [2.818, 5.697, 11.738], [7.681, 10.384, 12.093], [6.418, 1.572, 5.436], [9.166, 7.465, 5.581], [4.308, 0.58, 16.834], [3.431, 10.082, 6.829], [10.021, 4.987, 6.07], [7.791, 7.989, 6.296], [2.642, 0.963, 6.466], [6.151, 4.342, 5.462], [6.517, 0.387, 7.78], [2.09, 6.668, 12.771], [8.834, 8.113, 12.648], [4.179, 0.51, 9.694], [8.594, 4.789, 10.282], [9.66, 3.036, 7.991], [3.147, 9.297, 13.81], [9.029, 7.041, 8.742], [10.364, 6.546, 6.211], [6.956, 3.012, 6.005], [6.589, 1.735, 8.665], [8.534, 3.008, 5.608], [9.867, 3.431, 6.416], [9.566, 2.298, 18.723], [6.095, 5.017, 14.677], [7.341, 9.453, 5.742], [5.836, 7.526, 24.365], [8.228, 9.275, 22.358], [3.029, 0.525, 24.313], [5.512, 4.137, 19.182], [5.507, 2.276, 22.554], [9.645, 0.522, 22.843], [5.836, 0.526, 24.366], [2.979, 9.276, 22.356], [8.503, 9.952, 16.635], [7.067, 0.675, 17.512], [4.143, 4.05, 20.745], [2.916, 2.205, 20.209], [0.442, 3.832, 18.512], [6.98, 9.275, 23.943], [1.394, 9.465, 18.657], [8.11, 2.406, 20.177], [4.394, 7.526, 22.839], [7.115, 6.264, 15.041], [2.709, 9.242, 20.272], [9.421, 0.616, 20.75], [1.576, 7.438, 20.186], [5.507, 5.775, 22.553], [2.978, 2.277, 22.356], [0.587, 0.522, 24.369], [2.978, 5.779, 22.356], [4.084, 5.608, 18.713], [8.277, 4.026, 24.317], [8.275, 5.644, 20.24], [1.732, 5.773, 23.944], [5.836, 4.027, 24.367], [0.257, 9.274, 22.556], [6.893, 0.78, 20.196], [6.981, 5.775, 23.944], [1.732, 2.273, 23.943], [3.904, 3.301, 13.662], [6.981, 2.274, 23.944], [0.586, 4.024, 24.371], [3.027, 4.025, 24.312], [6.62, 6.06, 19.16], [9.558, 5.497, 18.677], [8.228, 2.276, 22.359], [5.204, 7.46, 18.83], [3.994, 8.612, 15.07], [3.028, 7.526, 24.315], [9.644, 7.523, 22.844], [4.395, 4.026, 22.839], [1.628, 0.524, 20.605], [9.432, 3.996, 20.741], [2.147, 7.77, 16.926], [2.677, 5.702, 20.201], [0.256, 5.773, 22.557], [7.063, 3.122, 18.292], [1.614, 5.606, 18.31], [6.454, 8.966, 19.266], [0.256, 2.274, 22.558], [5.411, 0.383, 18.735], [4.564, 2.294, 18.934], [1.673, 2.03, 18.554], [0.588, 7.523, 24.368], [1.733, 9.272, 23.942], [9.644, 4.023, 22.844], [9.188, 9.793, 18.655], [8.277, 7.526, 24.318], [8.277, 0.524, 24.316], [4.159, 0.402, 20.622], [8.067, 9.519, 20.274], [4.396, 0.527, 22.84], [0.247, 0.633, 19.097], [5.506, 9.276, 22.553], [6.878, 4.0, 20.634], [8.228, 5.777, 22.358], [3.972, 9.267, 18.603], [8.813, 9.907, 14.491], [0.168, 7.38, 18.139], [2.896, 8.1, 12.749], [0.58, 6.948, 12.237], [6.5, 8.692, 13.696], [2.522, 9.88, 16.68], [0.278, 1.008, 14.602], [3.855, 0.217, 13.621], [10.191, 4.796, 14.961], [3.006, 5.825, 16.291], [2.139, 1.37, 15.57], [4.246, 2.051, 14.978], [4.737, 5.952, 14.632], [1.666, 3.935, 20.23], [6.59, 4.356, 13.277], [7.406, 2.49, 16.406], [4.145, 7.504, 20.634], [9.259, 8.034, 16.942], [8.993, 7.576, 20.521], [0.273, 6.238, 16.19], [0.6, 3.742, 16.525], [5.934, 3.902, 15.853], [1.698, 9.527, 14.605], [0.288, 10.431, 16.64], [8.48, 3.982, 15.81], [6.415, 1.566, 15.139], [8.843, 5.738, 11.594], [5.856, 7.757, 15.233]]}, "run_times": ["melt and quench of 2 cells with the learned potential PET-MAD, 64 runs (172 atoms): 2,257 to 5,533 s each on 4 vCPUs (AMD EPYC, Intel Xeon).", "r²SCAN relaxation, 128 runs (172 atoms): 308 to 2,374 s each on 16 vCPUs (AMD EPYC, Intel Xeon).", "HSE06 single point, 4 runs (172 atoms): 555 to 691 s each on 16 vCPUs (AMD EPYC)."]}